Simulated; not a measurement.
{"formula": "Mg2SnO4", "space_group": "Imma", "property": "point defect", "of": {"defect": "Cl on O's site", "site": ["O", "8h", 0, 0.0181, 0.2357]}, "method": {"name": "HSE06 supercell at one k-point, with the atoms held where r²SCAN left them after a search in PBEsol, and corrected for its size", "program": "VASP 6.6.1, with our DFT code for the band gap and the permittivities, and pydefect 0.10.1 for the correction"}, "notes": ["Charges from +1 to −1 were calculated, in a supercell of 84 atoms whose images lie 10.5 Å apart. There, at one mean-value k-point, away from Γ, VASP relaxed twelve defect structures with PBEsol, and then, with r²SCAN, the best at each charge that the defect held. A relaxation stops, often at its first step in the second functional, once it is predicted to gain under 4 meV more in the first or 8 meV in the second, and that gain is counted. One that runs out of steps may have up to 50 meV left. The size correction (after Kumagai and Oba) uses a static permittivity of 7.5 to 8.8 by axis. Of two sites it is on the one that is lowest at a charge of +1, by 0.47 eV in PBEsol. Its other charges were started only there, and on another site its levels may differ.", "Only the nearest neighbours are listed, so longer bonds may be left out.", "The remaining notes are on the crystal's structure and ground state.", "The gap in r²SCAN is typically 20 to 30% too narrow, by our tests."], "caution": "Some of these results are doubtful; see the notes after them.", "values": {"host_band_gap_eV": 4.48, "stable_charges": [1, 0], "further_charges_may_be_stable": true, "transition_levels": [{"charges": "+1/0", "above_valence_band_eV": null, "below_conduction_band_eV": null}]}, "structure": {"cell": {"a": 6.046, "b": 6.216, "c": 8.596}, "sites": [["Mg", "4c", 0.25, 0.25, 0.25], ["Mg", "4e", 0, 0.25, 0.6371], ["Sn", "4a", 0, 0, 0], ["O", "8h", 0, 0.0181, 0.2357], ["O", "8i", 0.2334, 0.25, 0.0037]], "relaxed_in": "r²SCAN", "starting_structure": "a calculated one from the Materials Project"}, "ground_state": {"method": "r²SCAN", "program": "our DFT code", "energy_above_hull_meV_per_atom": 10, "magnetic_order": "none"}, "notes_on_the_results": {"notes": ["VASP then ran HSE06 on two of the defect's structures and on the perfect cell, with the atoms held. Those are the states that were stable in r²SCAN or might become so, and the hybrid hasn't tested any other charge. The valence-band top is the perfect cell's highest level, moved by r²SCAN's step from its k-point to the true top, and the gap of 4.5 eV is HSE06's by our DFT code. These values leave out spin–orbit coupling, which hardly changes the ground state's gap.", "As the Fermi level rises through the gap, the defect's charge goes from +1 to 0. (+1/0) isn't settled: at a charge of 0, the study in r²SCAN, with self-interaction taken out, traps its electron, and the hybrid binds it less than that study does, and by under 0.6 eV if at all, on a structure from that study. It isn't known whether the defect can turn negative.", "Counting from the valence-band top, the study from r²SCAN's energies, in the same gap, has (+1/0) at 4.01 eV. That study's energy at a charge of 0 isn't plain r²SCAN's, whose self-interaction tends to spread a carrier. The trapped electron's energy is taken from its orbital, as calculated in the same structure without that carrier. Not all of that study's levels are settled.", "At a charge of +1, it has 3 Mg at 2.37 to 2.45 Å and 1 Sn at 2.50 Å, where O had 3 Mg at 1.99 to 2.09 Å and 1 Sn at 2.03 Å, and lies 0.4 Å off the site, and one Mg atom has moved 0.7 Å away from the defect's site.", "With self-interaction taken out, the study in r²SCAN traps an electron 0.47 eV from the conduction-band bottom, at a charge of 0. Methods can differ by half an eV or more on such a carrier, even on one structure.", "These further numbers aren't settled. A state at a charge of 0 isn't counted, since a carrier is bound less than in r²SCAN with its self-interaction taken out. If it is counted, then by HSE06's own states, at +1 and 0, (+1/0) lies 0.22 eV inside the conduction band.", "No starting structure put a second electron into the first one's distortion, so a state with two may lie lower than any here, which would deepen its level or add one.", "HSE06 often makes so wide a gap too narrow, by a few tenths of an eV or, in the widest, by over 2 eV, so levels may lie further from one edge or both than is given, and one just inside the true gap may be missed.", "The remaining notes are on the crystal's structure and ground state.", "The crystal lies 10 meV per atom above another structure of this formula, one from Alexandria in space group P4_122."], "on_the_method": {"known_error": "Twenty donors' levels were 0.13 eV from measured ones on average, but the eight deeper than 0.1 eV were 0.3 off and the worst 1.2."}}, "run_times": {"this_property": ["Our DFT code, r²SCAN single point (14 atoms, 4×4×4 k-mesh): 9 s on 4 vCPUs (AMD EPYC).", "Our DFT code, HSE06 single point with band energies (14 atoms, 3×3×3 k-mesh, bands at 1 k-point): 14 s on 16 vCPUs (AMD EPYC).", "Our DFT code, r²SCAN single point with band energies (14 atoms, 5×5×5 k-mesh, bands at 4 k-points): 11 s on 4 vCPUs (AMD EPYC).", "Our DFT code, r²SCAN DFPT Γ-point phonons, permittivity and Born charges with their ground state (14 atoms, 4×4×4 k-mesh, further k-points of its own for the field's response): 23 s on 16 vCPUs (AMD EPYC).", "pydefect, finite-size charge corrections, 15 runs: 1 to 4 s each on 4 vCPUs (AMD EPYC), summing to 53 s.", "Its runs, timed or not, include those on the perfect crystal, and the semilocal search for the defect's structures."]}}